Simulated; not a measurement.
{"formula": "Cs2ZnSn3Se8", "space_group": "P2_12_12_1", "property": "relaxed structure and ground state", "method": {"name": "vdW-DF3-opt2", "program": "VASP 6.6.1", "in_general": "The crystal is relaxed with density functional theory in VASP, a plane-wave PAW code, using vdW-DF3-opt2, a nonlocal van der Waals functional, with spin. DFT starts from a learned potential's guess (PET-MAD or PET-OMat) where that lies near the starting structure, and from the starting structure too where the guess goes far. A few collinear magnetic orders are tried wherever a moment survives, and the relaxation keeps the starting symmetry unless such an order lowers it. All this is at 0 K, for perfectly ordered crystals, without zero-point energy, spin–orbit coupling or a Hubbard U. VASP gives the energies, forces and stresses, and our own optimiser moves the atoms and the cell, with the stress corrected for the finite cutoff."}, "values": {"volume_Å3_per_atom": 32.0, "density_g_per_cm3": 4.89, "formation_energy_eV_per_atom": -0.659, "band_gap_eV": 0.9, "least_direct_gap_eV": 0.9, "magnetic_order": "none"}, "structure": {"cell": {"a": 7.816, "b": 12.45, "c": 18.416}, "sites": [["Cs", "4a", 0.2176, 0.1806, 0.1576], ["Cs", "4a", 0.2491, 0.1194, 0.5511], ["Zn", "4a", 0.0135, 1, 0.3445], ["Sn", "4a", 0.0008, 0.488, 0.6503], ["Sn", "4a", 0.2211, 0.4241, 0.9846], ["Sn", "4a", 0.2443, 0.4404, 0.3209], ["Se", "4a", 0.012, 0.1253, 0.9576], ["Se", "4a", 0.0164, 0.1273, 0.7432], ["Se", "4a", 0.0394, 0.8885, 0.2323], ["Se", "4a", 0.0463, 0.873, 0.448], ["Se", "4a", 0.2312, 0.625, 0.1576], ["Se", "4a", 0.2234, 0.3563, 0.8513], ["Se", "4a", 0.2368, 0.6281, 0.9546], ["Se", "4a", 0.245, 0.1364, 0.3513]], "relaxed_in": "vdW-DF3-opt2", "starting_structure": "a measured one from the Crystallography Open Database", "before_relaxation": {"space_group": "P2_12_12_1", "cell": {"a": 7.815, "b": 12.653, "c": 18.375}, "sites": [["Cs", "4a", 0.2308, 0.1818, 0.1561], ["Cs", "4a", 0.2489, 0.1285, 0.5534], ["Zn", "4a", 0.015, 0.9987, 0.3469], ["Sn", "4a", 0.0018, 0.4866, 0.6508], ["Sn", "4a", 0.2285, 0.4298, 0.9851], ["Sn", "4a", 0.2385, 0.4483, 0.3186], ["Se", "4a", 0.0099, 0.1189, 0.9552], ["Se", "4a", 0.0125, 0.1146, 0.7405], ["Se", "4a", 0.0327, 0.8893, 0.2356], ["Se", "4a", 0.0377, 0.8777, 0.4527], ["Se", "4a", 0.2321, 0.62, 0.1561], ["Se", "4a", 0.2399, 0.357, 0.8555], ["Se", "4a", 0.2422, 0.6245, 0.9492], ["Se", "4a", 0.2482, 0.1313, 0.3517]]}}, "measured": ["Measured at an unlisted temperature: a = 7.815 Å, b = 12.653 Å and c = 18.375 Å (Morris et al., Chemistry of Materials, 2013; COD 4001812). The relaxed volume is 1.4% smaller. In the measured cell, the relaxed fractional coordinates put every atom within 0.18 Å of its measured place."], "notes_on_the_results": {"notes": ["Relaxed Cs₂ZnSn₃Se₈: space group P2_12_12_1, 56 atoms in the primitive cell, 32.00 Å³ per atom, 4.89 g/cm³", "Neighbours: Cs1 has 10 Se at 3.61 to 4.33 Å and 1 Cs at 4.23 Å [1 more Se at 4.64 Å]. Cs2 has 9 Se at 3.61 to 4.02 Å. Zn has 4 Se at 2.47 to 2.50 Å [ZnSe₄ tetrahedron, angles 98 to 120°]. Sn1, Sn2 and Sn3 have 4 Se at 2.51 to 2.62 Å [SnSe₄ tetrahedron, angles 96 to 118°]. Se1 and Se7 have 2 Sn at 2.58 to 2.62 Å (83 to 97° apart) and 3 Cs at 3.61 to 4.08 Å. Se2 and Se6 have 2 Sn at 2.57 to 2.62 Å (84 to 95° apart) and 2 Cs at 3.81 to 3.98 Å. Se3 and Se4 have 1 Zn at 2.49 to 2.50 Å, 1 Sn at 2.51 Å (Zn–Se–Sn 96 to 98°) and 3 Cs at 3.71 to 4.33 Å. Se5 has 1 Zn at 2.47 Å, 1 Sn at 2.53 Å (Zn–Se–Sn 107°) and 1 Cs at 3.74 Å. Se8 has 1 Zn at 2.48 Å, 1 Sn at 2.53 Å (Zn–Se–Sn 99°) and 2 Cs at 3.61 and 3.69 Å. The shortest Sn–Sn distance is 3.47 Å and Zn–Sn 3.73 Å.", "DFT ends in this structure both from the starting structure and from a learned potential's guess.", "Formation energy: −0.659 eV per atom, from bcc Cs (space group Im-3m), hcp Zn (space group P6_3/mmc), white Sn (space group I4_1/amd; vdW-DF3-opt2 puts this form 13 meV per atom lower than grey Sn) and trigonal Se (space group P3_121).", "Magnetism: no moments survive from a start with parallel spins.", "Band gap (vdW-DF3-opt2): 0.90 eV, direct, at Γ."]}, "run_times": {"this_calculation": ["The learned potential PET-MAD, first guess at the structure, which DFT may not use (56 atoms): 26 s on 4 vCPUs (AMD EPYC).", "VASP, vdW-DF3-opt2 single point, 5 runs (56 atoms): from 13 min (4 k-points, spin-polarised, light settings) to 34 min (16 k-points) on 32 vCPUs, summing to 1.8 h.", "The learned potential PET-OMat, finite-difference Hessian to precondition DFT's relaxation, 4 runs (56 atoms): 15 to 25 s each on 4 vCPUs, summing to 78 s.", "VASP, vdW-DF3-opt2 relaxation, 4 runs (56 atoms): from 27 min (4 k-points, 3 steps) to 63 min (4 k-points, 6 steps) on 32 vCPUs, summing to 3.3 h.", "VASP, vdW-DF3-opt2 single point with band energies (56 atoms, 12 k-points, bands at 43 k-points): 1.7 h on 32 vCPUs (AMD EPYC).", "Together these used 219 vCPU-hours."]}}